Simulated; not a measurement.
{"formula": "Al4SiO8", "space_group": "C2/m", "property": "point defect", "of": {"defect": "Al on Si's site"}, "method": {"name": "HSE06 supercell at one k-point, with the atoms held where r²SCAN left them after a search in PBEsol, and corrected for its size", "program": "VASP 6.6.1, with our DFT code for the band gap and the permittivities, and pydefect 0.10.1 for the correction", "known_error": "This sort of defect wasn't checked systematically, but donors' levels deeper than 0.1 eV were 0.3 eV from measured ones on average, and anion vacancies' 0.5 eV; it binds localised holes less deeply than our study in r²SCAN, by up to 2 eV in the widest gaps."}, "notes": ["Charges from +1 to −1 were calculated, in a supercell of 104 atoms whose images lie 10.7 Å apart. There, at one mean-value k-point, away from Γ, VASP relaxed ten defect structures with PBEsol, and then, with r²SCAN, the best at each charge that the defect held. A relaxation stops, often at its first step in the second functional, once it is predicted to gain under 4 meV more in the first or 8 meV in the second, and that gain is counted. One that runs out of steps may have up to 50 meV left. The size correction (after Kumagai and Oba) uses a static permittivity of 7.1 to 10.0 by axis.", "Only the nearest neighbours are listed, so longer bonds may be left out.", "The remaining notes are on the crystal's structure and ground state.", "The gap in r²SCAN is typically 20 to 30% too narrow, by our tests."], "caution": "Some of these results are doubtful; see the notes after them.", "structure": {"cell": {"a": 11.779, "b": 2.854, "c": 9.036, "beta": 125.56}, "sites": [["Al", "4i", 0.2415, 0, 0.6399], ["Al", "4i", 0.4611, 0, 0.2804], ["Si", "2a", 0, 0, 0], ["O", "4i", 0.1116, 0, 0.6974], ["O", "4i", 0.1577, 0, 0.2116], ["O", "4i", 0.3558, 0, 0.5391], ["O", "4i", 0.4427, 0, 0.0728]], "relaxed_in": "r²SCAN", "starting_structure": "a calculated one from the Open Quantum Materials Database"}, "values": {"host_band_gap_eV": 6.63, "stable_charges": [0, -1], "further_charges_may_be_stable": true, "transition_levels": [{"charges": "0/-1", "above_valence_band_eV": 0.7, "below_conduction_band_eV": 5.93}]}, "ground_state": {"method": "r²SCAN", "program": "our DFT code", "energy_above_hull_meV_per_atom": 61, "magnetic_order": "none"}, "notes_on_the_results": {"notes": ["VASP then ran HSE06 on three of the defect's structures and on the perfect cell, with the atoms held. Those are the states that were stable in r²SCAN or might become so, and the hybrid hasn't tested any other charge. The valence-band top is the perfect cell's highest level, moved by r²SCAN's step from its k-point to the true top, and the gap of 6.6 eV is HSE06's by our DFT code.", "As the Fermi level rises through the gap, the defect's charge goes from 0 to −1. (0/−1) lies 0.70 eV above the valence-band top and 5.93 eV below the conduction-band bottom. No positive state was found to be stable in the gap (but no starting structure put a second hole into the first one's distortion).", "Counting from the valence-band top, the study from r²SCAN's energies, in the same gap, has (0/−1) at 1.59 eV. That study's energy at a charge of 0 isn't plain r²SCAN's, whose self-interaction tends to spread a carrier. The trapped hole's energy is taken from its orbital, as calculated in the same structure without that carrier.", "At a charge of −1, it has 6 O at 1.79 to 1.97 Å, where Si had 6 O at 1.72 to 1.86 Å. At a charge of 0, with one unpaired electron and 69% of the atoms' spin on one O, it has 6 O at 1.75 to 1.94 Å, where Si had 6 O at 1.72 to 1.86 Å.", "With self-interaction taken out, the study in r²SCAN traps a hole 1.59 eV from the valence-band top, at a charge of 0. Methods can differ by half an eV or more on such a carrier, even on one structure.", "HSE06 often makes so wide a gap too narrow, by a few tenths of an eV or, in the widest, by over 2 eV, so levels may lie further from one edge or both than is given, and one just inside the true gap may be missed."]}, "run_times": {"this_property": ["Our DFT code, r²SCAN single point (13 atoms, 80 k-points): 5 s on 4 vCPUs (Intel Xeon 6975P-C).", "Our DFT code, HSE06 single point with band energies (13 atoms, 48 k-points, bands at 1 k-point): 3.9 min on 16 vCPUs (AMD EPYC).", "Our DFT code, r²SCAN single point with band energies (13 atoms, 144 k-points, bands at 4 k-points): 7 s on 4 vCPUs (AMD EPYC).", "Our DFT code, r²SCAN DFPT Γ-point phonons, permittivity and Born charges with their ground state (13 atoms, 80 k-points, further k-points of its own for the field's response): 16 s on 16 vCPUs (AMD EPYC).", "pydefect, finite-size charge corrections, 18 runs: 2 to 3 s each on 4 vCPUs, summing to 43 s.", "Its runs, timed or not, include those on the perfect crystal, and the semilocal search for the defect's structures."]}}